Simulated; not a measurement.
{"formula": "AgAuNb2Se4", "space_group": "P-3m1", "property": "optical response and colour of a metal", "method": {"name": "r²SCAN", "program": "dft", "known_error": "In our tests on 21 metals, its reflectance near 633 nm missed the measured one by 4 percentage points in the median, but by 19 to 28 in copper, TiN and AuAl₂, and in an earlier test by 38 in VN."}, "notes": ["The spectrum is that of independent particles, without local fields or spin–orbit coupling. The free electrons' damping isn't calculated, but taken as 0.1 eV. The transitions between bands are smeared by 0.1 eV, and their lifetimes, which would smooth peaks and dips, are left out.", "A reflectance is a flat surface's at normal incidence, and the colour is that of its mirror reflection in daylight. They and ε are means over polarisations. The film is free-standing and has that mean ε, and the sunlight is AM1.5G. The sphere is far smaller than the wavelength, and a value for a range is a mean over photon energy. The dip is the lowest clear local minimum from 390 to 750 nm, and its place is only rough.", "The remaining notes are on the crystal's structure and ground state.", "r²SCAN puts Cu's and Ag's filled d levels too high, so such a compound's gap is typically 0.6 to 1.1 eV too narrow, and can close."], "caution": "Some of these results are doubtful; see the notes after them.", "structure": {"cell": {"a": 3.485, "c": 16.433}, "sites": [["Ag", "1a", 0, 0, 0], ["Au", "1b", 0, 0, 0.5], ["Nb", "2d", "1/3", "2/3", 0.2523], ["Se", "2c", 0, 0, 0.1527], ["Se", "2c", 0, 0, 0.3516]], "relaxed_in": "r²SCAN", "starting_structure": "a calculated one from the Open Quantum Materials Database"}, "values": {"unscreened_plasma_energy_of_free_electrons_eV": null, "polarisation_of_plasmon_and_onset": "none, as they are those of the mean ε", "lowest_plasmon_eV": null, "interband_onset_eV": 0.6, "reflectance_percent": {"450 nm": 37, "550 nm": 30, "633 nm": 35, "650 nm": 36}, "permittivity_at_633_nm": {"ε1": 7.6, "ε2": 9.8}, "dip_in_reflectance": {"wavelength_nm": 510, "reflectance_percent": 30}, "interband_ε2": {"0.5 eV": 0.07, "0.75 eV": 6.0, "1 eV": 11, "1.25 eV": 11, "1.5 eV": 13, "2 eV": 9.5, "3 eV": 11, "5 eV": 11}, "colour_CIELAB": {"L*": 63, "a*": 7, "b*": -6, "C*": 9}, "sunlight_absorbed_by_an_opaque_piece_percent": 62, "daylight_through_a_10_nm_film_percent": 48, "width_of_hyperbolic_range_eV": 0.0, "absorption_of_a_small_sphere_in_water_um2_per_um3": {"400 to 700 nm": 8.7, "700 to 1350 nm": 4.2}, "mean_interband_ε2_from_800_to_2500_nm": 8.7}, "ground_state": {"method": "r²SCAN", "program": "dft", "energy_above_hull_meV_per_atom": 80, "magnetic_order": "none"}, "notes_on_the_results": {"notes": ["In this method it is a semimetal, whose few free carriers depend on how the Fermi level is smeared. Their plasma energy comes out about 1.1 eV, which is too rough to count as a value, and the plasmon gets none either.", "Up to 8 eV, the mean ε₂ of the transitions between bands has local peaks of 13 at 1.6 eV, 13 at 3.4 eV and 16 at 4.4 eV. It first reaches 1 at 0.60 eV.", "At 633 nm, by axis, ε is 6.1 + 7.6i across c and 10 + 14i along c. Depending on the polarisation, it reflects 31% across c and 43% along c, a contrast of 11 points by the unrounded values.", "Between 0.5 and 5 eV, a small sphere of it in water absorbs with its most prominent peak at 3.80 eV, where its cross-section for each volume is 23 μm² per μm³ and ε is 3.4 + 8.5i for the polarisation that absorbs most. By 5 eV that cross-section has risen further, to 46. The sphere's plasmon needs ε₁ near −3.5 and a small ε₂.", "From 4.60 eV to 5.47 eV, ε₁ is negative for one polarisation and positive for another, and that is the widest of several such stretches. But to count as hyperbolic it has to be larger in size than ε₂ in both, and no such range is 0.05 eV wide. Within that stretch it comes nearest at 5.20 eV, where ε is −1.7 + 7.5i across c and 6.6 + 13i along c."]}, "run_times": {"this_property": ["r²SCAN single point with independent-particle optics (8 atoms, 441 k-points, 125 bands, k·p interpolation between the k-points): 66 s on 4 vCPUs (Intel Xeon)."]}}